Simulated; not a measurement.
{"formula": "Y2InBi", "space_group": "Cmcm", "property": "relaxed structure and formation energy", "method": {"name": "r²SCAN+rVV10", "program": "dft"}, "notes": ["A learned potential took the relaxation's first steps, and DFT finished it. No distortion of lower symmetry was looked for, except any that an order of spins or orbitals brings, so the crystal may be unstable against one.", "The values with spin–orbit coupling rest on a further run, with no atom moved. All the others leave it out.", "The hull is built from a list of measured and predicted phases of these elements, in the same method. Most of those were relaxed by a learned potential and then loosely by DFT, which in a few left the potential's cell as it was.", "In our tests the cohesive energies of 22 transition metals missed by 0.4 eV per atom on average, and a compound carries its elements' errors in proportion.", "Without spin–orbit coupling, which lowers free atoms of Tl, Pb, Bi and Po, the cohesive energy is too high.", "The states at the Fermi level are averaged over about 0.1 eV.", "A label such as Y1 counts that element's sites, in the structure's order.", "The formation energy is relative to hcp Y (ferromagnetic in r²SCAN+rVV10, unlike the real metal; the moments lower that metal by about 40 meV per Y atom), fcc In and rhombohedral Bi.", "Our list of phases has no other structure of this formula, so none was compared."], "structure": {"cell": {"a": 4.522, "b": 23.912, "c": 4.397}, "sites": [["Y", "4c", 0, 0.0612, 0.25], ["Y", "4c", 0, 0.3198, 0.25], ["In", "4c", 0, 0.4592, 0.25], ["Bi", "4c", 0, 0.1886, 0.25]], "relaxed_in": "r²SCAN+rVV10", "before_relaxation": {"source": "a calculated one from the Alexandria database", "space_group": "Cmcm", "cell": {"a": 4.567, "b": 24.103, "c": 4.403}, "sites": [["Y", "4c", 0, 0.0618, 0.25], ["Y", "4c", 0, 0.3206, 0.25], ["In", "4c", 0, 0.4584, 0.25], ["Bi", "4c", 0, 0.1895, 0.25]]}}, "values": {"formation_energy_eV_per_atom": -0.865, "energy_above_hull_meV_per_atom": 23, "cohesive_energy_eV_per_atom": 4.34, "band_gap_eV": 0.0, "states_at_fermi_level_per_eV_per_atom": 0.48, "unenhanced_sommerfeld_coefficient_mJ_per_K2_per_mol_of_atoms": 1.14, "density_g_per_cm3": 7.01, "volume_Å3_per_atom": 29.71, "magnetic_order": "none", "formation_energy_with_spin_orbit_eV_per_atom": -0.859, "band_gap_with_spin_orbit_eV": 0.0, "states_at_fermi_level_with_spin_orbit_per_eV_per_atom": 0.49, "dimensions_of_bonding": 3, "is_polar": false, "nearest_neighbours_Å": {"In–In": 2.94, "Y–Bi": 3.05}, "neighbours": {"Y1": "1 Bi at 3.05 Å, 6 In (4 at 3.19 and 2 at 3.33 Å) and 2 Y at 3.66 Å", "Y2": "5 Bi (1 at 3.14 and 4 at 3.16 Å) and 1 In at 3.33 Å", "In": "2 In at 2.94 Å and 7 Y (4 at 3.19 and 3 at 3.33 Å)", "Bi": "6 Y (1 at 3.05, 1 at 3.14 and 4 at 3.16 Å) [octahedron, angles 86 to 94°]"}, "lowest_mixture_of_other_formulas": [{"formula": "Y5In2Bi2", "space_group": "Cmce", "share_of_atoms": 0.5, "formation_energy_eV_per_atom": -0.859, "structure_is_from": "Alexandria"}, {"formula": "YBi", "space_group": "Fm-3m", "share_of_atoms": 0.278, "formation_energy_eV_per_atom": -1.141, "structure_is_from": "the Materials Project"}, {"formula": "Y3In5", "space_group": "Pnma", "share_of_atoms": 0.222, "formation_energy_eV_per_atom": -0.637, "structure_is_from": "the Materials Project"}], "energy_above_that_mixture_meV_per_atom": 23}, "notes_on_the_results": {"notes": ["No lower state came from starting with parallel or opposed spins."], "on_the_method": {"known_error": "On compounds with a large volume per atom in our tests, it missed measured formation enthalpies by 0.06 eV per atom and volumes by 1.7% on average. Its competing phases and elements may have used any of our builds. Put on one zero, their energies agreed within 0.13 meV per atom in nine of ten, but about one magnetic run in fifty ended in another state."}}, "run_times": {"relaxation_and_ground_state": ["The learned potential PET-MAD, first guess at the structure, which DFT may not use (8 atoms): 10 s on 4 vCPUs (Intel Xeon).", "r²SCAN+rVV10 single point, 7 runs (8 atoms): from 11 s (128 k-points, light settings) to 26 s (128 k-points, spin-polarised, light settings) on 4 vCPUs (AMD EPYC), summing to 1.9 min.", "r²SCAN+rVV10 single point, 5 runs: from 10 s (8 atoms, 495 k-points) to 19 s (16 atoms, 80 k-points, spin-polarised, light settings) on 16 vCPUs (AMD EPYC), summing to 76 s.", "r²SCAN+rVV10 relaxation (8 atoms, 243 k-points, 5 steps): 13 s on 16 vCPUs (AMD EPYC).", "r²SCAN+rVV10 single point with band energies (8 atoms, 243 k-points, bands at 177 k-points): 12 s on 16 vCPUs (AMD EPYC).", "r²SCAN+rVV10 single point with density of states (8 atoms, 100 k-points, 800-point k-mesh for the density of states): 9 s on 16 vCPUs (AMD EPYC).", "r²SCAN+rVV10+SOC single point with density of states (8 atoms, 100 k-points, 800-point k-mesh for the density of states): 27 s on 16 vCPUs (AMD EPYC).", "Together these used 45 vCPU-minutes."]}}